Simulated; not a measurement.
{"formula": "ThRuSb2", "space_group": "P4/nmm", "property": "relaxed structure and formation energy", "method": {"name": "r²SCAN", "program": "our DFT code", "known_error": "On compounds other than oxides and halides in our tests, it missed measured formation enthalpies by 0.06 eV per atom and volumes by 1.6% on average. Its competing phases and elements may have used any of our builds. Put on one zero, their energies agreed within 0.13 meV per atom in nine of ten, but about one magnetic run in fifty ended in another state."}, "notes": ["A learned potential took the relaxation's first steps, and DFT finished it. No distortion of lower symmetry was looked for, except any that an order of spins or orbitals brings, so the crystal may be unstable against one.", "The values with spin–orbit coupling rest on a further run, with no atom moved. All the others leave it out. In our tests on ThN and ThTe, the coupling raised the formation energy by 0.01 eV per atom in our DFT code, but by 0.06 and 0.03 in VASP.", "The hull is built from a list of measured and predicted phases of these elements, in the same method. Most of those were relaxed by a learned potential and then loosely by DFT, which in a few left the potential's cell as it was.", "In our tests the cohesive energies of 22 transition metals missed by 0.4 eV per atom on average, and a compound carries its elements' errors in proportion.", "In our tests the cohesive energies of Th to Cm missed by up to 1 eV per atom.", "The states at the Fermi level are averaged over about 0.1 eV.", "A label such as Sb1 counts that element's sites, in the structure's order.", "The formation energy is relative to fcc Th, hcp Ru and rhombohedral Sb.", "Our list of phases has no other structure of this formula, so none was compared.", "Thorium has no stable isotope, so this crystal is radioactive."], "values": {"formation_energy_eV_per_atom": -0.727, "energy_above_hull_meV_per_atom": 10, "cohesive_energy_eV_per_atom": 5.06, "band_gap_eV": 0.0, "states_at_fermi_level_per_eV_per_atom": 0.44, "unenhanced_sommerfeld_coefficient_mJ_per_K2_per_mol_of_atoms": 1.05, "density_g_per_cm3": 9.89, "volume_Å3_per_atom": 24.19, "magnetic_order": "none", "formation_energy_with_spin_orbit_eV_per_atom": -0.726, "band_gap_with_spin_orbit_eV": 0.0, "states_at_fermi_level_with_spin_orbit_per_eV_per_atom": 0.45, "dimensions_of_bonding": 3, "is_polar": false, "nearest_neighbours_Å": {"Ru–Sb": 2.66, "Sb–Sb": 3.14, "Th–Ru": 3.22}, "neighbours": {"Th": "4 Ru at 3.22 Å and 8 Sb (4 at 3.26 and 4 at 3.40 Å) [1 more Sb at 3.78 Å]", "Ru": "4 Sb at 2.66 Å, 4 Ru at 3.14 Å and 4 Th at 3.22 Å", "Sb1": "4 Sb at 3.14 Å and 4 Th at 3.40 Å", "Sb2": "4 Ru at 2.66 Å and 4 Th at 3.26 Å [1 more Th at 3.78 Å]"}, "lowest_mixture_of_other_formulas": [{"formula": "Th4Ru7Sb6", "space_group": "Im-3m", "share_of_atoms": 0.425, "formation_energy_eV_per_atom": -0.666, "structure_is_from": "Alexandria"}, {"formula": "Th3Sb4", "space_group": "I-43d", "share_of_atoms": 0.35, "formation_energy_eV_per_atom": -1.112, "structure_is_from": "the Materials Project"}, {"formula": "RuSb2", "space_group": "Pnnm", "share_of_atoms": 0.225, "formation_energy_eV_per_atom": -0.286, "structure_is_from": "the Materials Project"}], "energy_above_that_mixture_meV_per_atom": 10}, "structure": {"origin_choice": 2, "cell": {"a": 4.446, "c": 9.79}, "sites": [["Th", "2c", 0.25, 0.25, 0.2375], ["Ru", "2a", 0.75, 0.25, 0], ["Sb", "2b", 0.75, 0.25, 0.5], ["Sb", "2c", 0.25, 0.25, 0.8515]], "relaxed_in": "r²SCAN", "before_relaxation": {"source": "a calculated one from the Alexandria database", "space_group": "P4/nmm", "origin_choice": 2, "cell": {"a": 4.463, "c": 9.741}, "sites": [["Th", "2c", 0.25, 0.25, 0.2372], ["Ru", "2a", 0.75, 0.25, 0], ["Sb", "2b", 0.75, 0.25, 0.5], ["Sb", "2c", 0.25, 0.25, 0.8472]]}}, "notes_on_the_results": {"notes": ["The relaxed crystal is itself among the listed phases, one built by analogy with a form of URuSb₂.", "No lower state came from starting with parallel or opposed spins."]}, "run_times": {"relaxation_and_ground_state": ["The learned potential PET-MAD, first guess at the structure, which DFT may not use (8 atoms): 10 s on 4 vCPUs (AMD EPYC).", "Our DFT code, r²SCAN single point, 10 runs: from 9 s (8 atoms, 200 k-points, light settings) to 37 s (16 atoms, 98 k-points, spin-polarised, light settings) on 4 vCPUs (Intel Xeon), summing to 3.2 min.", "Our DFT code, r²SCAN single point, 2 runs (16 atoms, spin-polarised, light settings): 20 s (100 k-points) and 28 s (96 k-points) on 16 vCPUs (Intel Xeon).", "Our DFT code, r²SCAN relaxation (8 atoms, 196 k-points, 6 steps): 36 s on 4 vCPUs (Intel Xeon).", "Our DFT code, r²SCAN relaxation (8 atoms, 486 k-points, 6 steps): 16 s on 16 vCPUs (Intel Xeon).", "Our DFT code, r²SCAN single point with band energies (8 atoms, 256 k-points, bands at 126 k-points): 12 s on 16 vCPUs (Intel Xeon).", "Our DFT code, r²SCAN single point with density of states (8 atoms, 147 k-points, 1,176-point k-mesh for the density of states): 26 s on 4 vCPUs (Intel Xeon).", "Our DFT code, r²SCAN+SOC single point with density of states (8 atoms, 147 k-points, 1,176-point k-mesh for the density of states): 33 s on 16 vCPUs (Intel Xeon).", "Together these used 47 vCPU-minutes."]}}